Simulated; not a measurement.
{"formula": "Cs3CdI5", "space_group": "Pnma", "property": "effective masses", "method": {"name": "r²SCAN+rVV10 without spin–orbit coupling or phonons, as the bare bands' conductivity masses, averaged over each edge's carriers at 300 K", "program": "The DFT code and BoltzTraP2 26.3.1", "known_error": "We have no test on bands as narrow as its holes', whose masses depend strongly on the functional, and whose real carriers often hop as small polarons, while in our tests the electrons' masses of 12 semiconductors were 8% off HSE06's."}, "notes": ["A carrier's mass is the harmonic mean over directions.", "The distance to the next band is the least at one k-point, among the states within 0.1 eV of the edge.", "Spin–orbit coupling on its heavy atoms can change the masses markedly.", "The remaining notes are on the crystal's structure and ground state.", "The gap of a halide in r²SCAN+rVV10 is typically 25 to 35% too narrow, by our tests.", "With spin–orbit coupling a gap in r²SCAN+rVV10 is usually too narrow, so it needn't be nearer the real one than the gap without."], "caution": "The crystal's structure or ground state is in some doubt; see the notes after the results.", "values": {"electron_mass_mₑ": 0.52, "electron_masses_by_direction_mₑ": {"along b": 0.39, "along c": 0.61, "along a": 0.66}, "electron_density_of_states_mass_mₑ": 0.5, "effective_density_of_conduction_states_at_300_K_per_cm3": 8.9e+18, "conduction_bottom_at": "Γ", "distance_to_the_next_conduction_band_eV": 0.22, "hole_mass_mₑ": 3.2, "hole_masses_by_direction_mₑ": {"along c": 1.6, "along a": 5.5, "along b": 8.5}, "hole_density_of_states_mass_mₑ": 3.1, "effective_density_of_valence_states_at_300_K_per_cm3": 1.3e+20, "valence_top_at": "Γ", "distance_to_the_next_valence_band_eV": 0.0}, "structure": {"cell": {"a": 9.924, "b": 11.838, "c": 14.641}, "sites": [["Cs", "4c", 0.0735, 0.25, 0.0513], ["Cs", "8d", 0.074, 0.0135, 0.3283], ["Cd", "4c", 0.1897, 0.25, 0.6068], ["I", "4c", 0.1294, 0.25, 0.7925], ["I", "4c", 0.3156, 0.25, 0.2647], ["I", "4c", 0.4524, 0.25, 0.9963], ["I", "8d", 0.1885, 0.5473, 0.0609]], "relaxed_in": "r²SCAN+rVV10", "starting_structure": "a calculated one from the Materials Project"}, "ground_state": {"method": "r²SCAN+rVV10", "program": "dft", "energy_above_hull_meV_per_atom": 0, "magnetic_order": "none"}, "notes_on_the_results": {"notes": ["The remaining notes are on the crystal's structure and ground state.", "The ground state's band edges weren't searched for again with spin–orbit coupling, so its gap with that may be too wide."]}, "run_times": {"this_property": ["r²SCAN+rVV10 single point with band energies, 6 runs (36 atoms, 8 k-points): from 35 s (bands at 12 k-points) to 12 min (bands at 320 k-points) on 16 vCPUs (Intel Xeon), summing to 32 min.", "BoltzTraP2, band interpolation and Boltzmann transport (36 atoms, 18 bands, 288 irreducible k-points): 5 s on 4 vCPUs (AMD EPYC).", "Together these used 8.5 vCPU-hours."]}}